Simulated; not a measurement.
{"formula": "Ba3Sc2PuO9", "space_group": "P-3m1", "property": "refractive index and optical absorption", "method": {"name": "r²SCAN by independent particles, moved to HSE06's gap, without excitons, local fields, phonons or spin–orbit coupling", "program": "dft", "known_error": "In our test on PbTe, whose gap spin–orbit coupling nearly closes, this method falsely made it a solar cell of 28% efficiency."}, "notes": ["Spin–orbit coupling, which is left out, splits a partly filled f shell, and may change the gap and this spectrum markedly.", "The onsets share the error of HSE06's gap. We have no test on such magnets, and in our tests on four magnetic dioxides of actinides HSE06 missed the measured gap by 0.3 eV on average.", "The remaining notes are on the crystal's structure and ground state.", "A partly filled 5f shell has several states in r²SCAN, and a calculation can end in one that is up to 0.1 eV per atom above the lowest, with another gap and another ranking of the magnetic orders.", "r²SCAN puts the filled 5f levels of plutonium too high and the empty ones too low, so the real gap may be much wider than r²SCAN's, as it was by 1.5 to 2 eV in our tests of three dioxides.", "The ground state's two gaps alone don't show whether spin–orbit coupling has inverted the bands.", "With spin–orbit coupling a gap in r²SCAN is usually too narrow, unless the bands are inverted, so it needn't be nearer the real one than the gap without.", "r²SCAN can choose the wrong magnetic order, or give one to a crystal that really has none."], "caution": "Some of these results are doubtful; see the notes after them.", "values": {"refractive_index_at_long_wavelengths": 2.07, "electronic_permittivity": 4.29, "refractive_index_at_589_nm": 2.13, "refractive_index_at_589_nm_by_polarisation": {"across c": 2.15, "along c": 2.11}, "birefringence_at_long_wavelengths": 0.029, "birefringence_at_589_nm": 0.042, "abbe_number": null, "onset_of_direct_absorption_at_1_per_μm_eV": 2.78, "onset_above_band_gap_eV": 0.31, "onset_of_direct_absorption_at_10_per_μm_eV": 4.14, "direct_absorption_at_589_nm_per_μm": 0, "efficiency_of_an_ideal_solar_cell_0.5_μm_thick_by_direct_absorption_percent": 4.4}, "structure": {"cell": {"a": 5.916, "c": 7.318}, "sites": [["Ba", "1a", 0, 0, 0], ["Ba", "2d", "1/3", "2/3", 0.3177], ["Sc", "2d", "1/3", "2/3", 0.8489], ["Pu", "1b", 0, 0, 0.5], ["O", "3e", 0.5, 0, 0], ["O", "6i", 0.1637, 0.8363, 0.6636]], "relaxed_in": "r²SCAN", "starting_structure": "a calculated one from the Alexandria database"}, "ground_state": {"method": "r²SCAN", "program": "dft", "energy_above_hull_meV_per_atom": 0, "magnetic_order": "ferromagnetic", "kind_of_order_is_decided_in_this_method": false}, "notes_on_the_results": {"notes": ["Spin–orbit coupling takes much of r²SCAN's gap, so this spectrum, which lacks it, may be far from the real one.", "Every transition is moved up by 1.85 eV, which makes the least direct gap 2.61 eV, as in HSE06. The band gap in HSE06 is 2.48 eV, and without phonons nothing is absorbed between the two.", "The transition across r²SCAN's least direct gap, at A, is forbidden or nearly so: its Kane energy 2|p|²/m is under 0.01 eV. The first transition at that point whose mean Kane energy is 1 eV or more lies 2.45 eV higher.", "Some polarisation reaches 1 per μm at 2.73 eV, and at 2.97 eV all of them do, a spread of 0.24 eV. By axis, it is first reached at 2.73 eV across c and 2.97 eV along c.", "Up to 10 eV, the mean ε₂, smoothed by 0.1 eV, has 8 peaks, of which the lowest in energy and the most prominent are 0.21 at 2.9 eV, 3.4 at 7.0 eV, 4.5 at 7.9 eV and 5.1 at 9.1 eV.", "The mean index rises by 0.0602 from 656 to 486 nm, for an Abbe number of 18.9, which doesn't count, since the crystal absorbs at or near those wavelengths.", "Sunlight (AM1.5G) offers 6.5 mA/cm² above the band gap of 2.48 eV, of which a film 500 nm thick on a mirror, with no reflection at its front, absorbs 2.2 by direct transitions. With only the radiative loss of a perfect absorber with that gap, a film's efficiency would be 4.4%. That is as uncertain as the absorption near the edge.", "The shift exceeds the gap that it corrects, so the strength of the absorption near the edge is uncertain. Where that absorption is strong, the index is uncertain too, even at long wavelengths. In a magnet one shift for all transitions is crude, and those within an ion's own shell, which colour many such crystals, are missing. With Pu, spin–orbit coupling could lower the edge by anything from almost nothing to about 1.2 eV, and no value from this spectrum is corrected for that. If p, d or f levels of Pu form a band edge, spin–orbit coupling mixes them, which can brighten a weak or forbidden transition, though not one that parity forbids, and can shrink the spread between polarisations. r²SCAN misplaces the f levels of Pu, so the transitions from or to them are unreliable.", "The remaining notes are on the crystal's structure and ground state.", "The ground state's moments on plutonium are the spins alone, without the orbital moments that spin–orbit coupling brings. The real moments on plutonium, and their order, may be quite different, or they may vanish.", "The magnetic order is undecided, since the lowest states are too close to rank with confidence."]}, "run_times": {"this_property": ["HSE06 single point with band energies, 2 runs (15 atoms, 36 k-points, bands at 4 k-points, spin-polarised): 92 s to 5.2 min each on 16 vCPUs.", "PBEsol+U single point, 2 runs (15 atoms, 18 k-points, spin-polarised): 14 to 15 s each on 4 vCPUs (Intel Xeon).", "PBEsol+U search for the lowest filling of the orbitals (15 atoms, 18 k-points, spin-polarised, light settings): 4.5 min on 4 vCPUs (Intel Xeon).", "r²SCAN single point with independent-particle optics, 2 runs (15 atoms, 288 k-points, spin-polarised): 45 s (1 k-point for the optics, 57 empty bands) and 9.2 min (84 empty bands, k·p interpolation between the k-points) on 16 vCPUs (Intel Xeon).", "Together these used 4.8 vCPU-hours."]}}